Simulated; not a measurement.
{"series": "CHC(O)CHC(C)O*, on the clean faces of conductors", "what_changes": "the face", "about": "These values are gathered from the members' own records, and the series may have further members that aren't given here. A pair of members is compared in the methods that have both. The methods disagree on it if two put it in opposite orders, each by more than any stated margin, and it's otherwise too close to tell if one is within that margin. Signs are counted likewise. A percentage is null where the mean size is within the margin. Agreement between methods doesn't show that they're right.", "quantities": [{"quantity": "the energy of 5 CH4(g) + 2 H2O(g) → CHC(O)CHC(C)O* + 11 H2(g), in eV", "methods_and_checks": ["Plane-wave PAW DFT. rev-vdW-DF2 made the structures and vibrations, from starts that learned potentials proposed, and r²SCAN+rVV10, optB88-vdW and RPBE are single points on those structures. optB88-vdW is close kin to rev-vdW-DF2, so their agreement shows little, and RPBE has no dispersion, so it binds large fragments too weakly. A star marks what is adsorbed. Each fragment is alone in its cell on a clean face, where a film that grows is crowded and rough. Energies are electronic, with no zero-point energy unless they say so. Against 9 binding energies of H, O and small molecules on Ru, Rh and Ir, derived from measurements, the mean absolute error was 0.33 eV (29% of the mean size) in rev-vdW-DF2, 0.49 (43%) in r²SCAN+rVV10, 0.33 (29%) in optB88-vdW and 0.29 (25%) in RPBE. In rev-vdW-DF2, all of them were too strong. RPBE's error is mostly that of NH₃ and two alkanes, which it binds too weakly or not at all. In rev-vdW-DF2, 7 differences between them of over 0.2 eV (0.61 on average) were 25% off, and 100% had the right sign. So rev-vdW-DF2 missed our pass mark (0.2 eV and 25%, with differences under 50% off and 85% right in sign). Trends between faces are barely tested. No measured case had a halogen, a precursor or a large ligand, or was on Mo or a compound."], "members": [{"member": "Mo(111)", "rev-vdW-DF2": 3.7, "r²SCAN+rVV10": 4.25, "optB88-vdW": 3.73, "RPBE": 6.11}, {"member": "Rh(211)", "rev-vdW-DF2": 5.8, "r²SCAN+rVV10": 6.27, "optB88-vdW": 5.85, "RPBE": 8.39}], "agreement": {"margin": 0.05, "all methods but RPBE": {"on_each_member's_sign": {"agree": 2, "disagree": 0}, "on_each_pair's_order": {"agree": 1, "disagree": 0}}, "all methods": {"on_each_member's_sign": {"agree": 2, "disagree": 0}, "on_each_pair's_order": {"agree": 1, "disagree": 0}}, "r²SCAN+rVV10 against rev-vdW-DF2": {"on_each_member's_sign": {"agree": 2, "disagree": 0}, "on_each_pair's_order": {"agree": 1, "disagree": 0}, "mean_difference": 0.51, "mean_absolute_difference_as_percent_of_the_mean_size": 10.7, "mean_absolute_difference_in_changes_between_members_as_percent_of_their_mean_size": 3.8}, "optB88-vdW against rev-vdW-DF2": {"on_each_member's_sign": {"agree": 2, "disagree": 0}, "on_each_pair's_order": {"agree": 1, "disagree": 0}, "mean_difference": 0.04, "mean_absolute_difference_as_percent_of_the_mean_size": 0.8, "mean_absolute_difference_in_changes_between_members_as_percent_of_their_mean_size": 1.0}, "RPBE against rev-vdW-DF2": {"on_each_member's_sign": {"agree": 2, "disagree": 0}, "on_each_pair's_order": {"agree": 1, "disagree": 0}, "mean_difference": 2.5, "mean_absolute_difference_as_percent_of_the_mean_size": 52.6, "mean_absolute_difference_in_changes_between_members_as_percent_of_their_mean_size": 8.6}}}]}